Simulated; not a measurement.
{"formula": "ZrRuAs", "space_group": "P-62m", "property": "Bader charges", "method": {"name": "r²SCAN, with Bader's analysis of the density", "program": "our DFT code", "known_error": "In our tests on over 100 crystals, our DFT code's and VASP's mean charges of an element differed by 0.01 e in the median, and by about 0.3 e at most, in perchlorates, where our DFT code's match a calculation with all the electrons."}, "notes": ["Sites are numbered by element in the order of the structure's list, and are given only where an element's atoms differ by 0.05 e or more.", "A Bader charge is not an oxidation state: in a salt it's usually smaller, and in an alloy it also counts how the atoms share the space.", "Our own script averages the atoms' charges, and gives any maximum of the density on a bond between two like atoms of a non-metal or metalloid to those atoms.", "Electrons between the atoms, as in an electride, count as an atom's unless the density has a maximum there."], "caution": "The crystal's structure or ground state is in some doubt; see the notes after the results.", "structure": {"cell": {"a": 6.59, "c": 3.926}, "sites": [["Zr", "3f", 0.4182, 0, 0], ["Ru", "3g", 0.7559, 0, 0.5], ["As", "1a", 0, 0, 0], ["As", "2d", "1/3", "2/3", 0.5]], "relaxed_in": "r²SCAN", "starting_structure": "a calculated one from the Materials Project"}, "values": {"mean_charges_e": {"Zr": 1.6, "Ru": -0.59, "As": -1.01}, "charges_of_unlike_sites_e": {"As1": -0.6, "As2": -1.22}, "mean_basin_volumes_Å3": {"Zr": 13.6, "Ru": 17.6, "As": 18.0}}, "ground_state": {"method": "r²SCAN", "program": "our DFT code", "energy_above_hull_meV_per_atom": 7, "magnetic_order": "none"}, "notes_on_the_results": {"notes": ["The remaining notes are on the crystal's structure and ground state.", "The crystal lies 7 meV per atom above another structure of this formula, one built by analogy with a form of ZrRuP, in space group Pnma."]}, "run_times": {"this_property": ["Our DFT code, r²SCAN single point with Bader charges (9 atoms, 832 k-points): 18 s on 4 vCPUs (AMD EPYC)."]}}